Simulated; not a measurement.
{"formula": "Sc6Ru7Al16", "space_group": "Fm-3m", "property": "relaxed structure and formation energy", "method": {"name": "r²SCAN", "program": "dft", "known_error": "On alloys and other crystals with few anions or none in our tests, it missed measured formation enthalpies by 0.05 eV per atom and volumes by 1.5% on average. Its competing phases and elements may have used one too. Put on one zero, their energies agreed within 0.13 meV per atom in nine of ten, but about one magnetic run in fifty ended in another state."}, "notes": ["A learned potential took the relaxation's first steps, and DFT finished it. No distortion of lower symmetry was looked for, except any that an order of spins or orbitals brings, so the crystal may be unstable against one.", "The hull is built from a list of measured and predicted phases of these elements, in the same method. Most of those were relaxed by a learned potential and then loosely by DFT, which in a few left the potential's cell as it was.", "In our tests the cohesive energies of 22 transition metals missed by 0.4 eV per atom on average, and a compound carries its elements' errors in proportion.", "The states at the Fermi level are averaged over about 0.1 eV.", "A label such as Ru1 counts that element's sites, in the structure's order.", "The formation energy is relative to hcp Sc (ferromagnetic in r²SCAN, unlike the real metal; the moments lower it by about 40 meV per atom), hcp Ru and fcc Al.", "Our list of phases has no other structure of this formula, so none was compared."], "values": {"formation_energy_eV_per_atom": -0.715, "energy_above_hull_meV_per_atom": 11, "cohesive_energy_eV_per_atom": 5.05, "band_gap_eV": 0.0, "states_at_fermi_level_per_eV_per_atom": 0.58, "unenhanced_sommerfeld_coefficient_mJ_per_K2_per_mol_of_atoms": 1.37, "density_g_per_cm3": 5.01, "volume_Å3_per_atom": 16.1, "magnetic_order": "none", "dimensions_of_bonding": 3, "is_polar": false, "nearest_neighbours_Å": {"Ru–Al": 2.51, "Sc–Al": 2.93}, "neighbours": {"Sc": "8 Al (4 at 2.93 and 4 at 2.95 Å), 4 Ru at 3.12 Å and 4 Sc at 3.67 Å [1 more Ru at 3.56 Å]", "Ru1": "8 Al at 2.57 Å [cube]", "Ru2": "8 Al (4 at 2.51 and 4 at 2.70 Å) and 4 Sc at 3.12 Å [icosahedron]", "Al1": "4 Ru (1 at 2.57 and 3 at 2.70 Å), 6 Al (3 at 2.75 and 3 at 2.97 Å) and 3 Sc at 2.95 Å", "Al2": "3 Ru at 2.51 Å, 6 Al (3 at 2.75 and 3 at 2.96 Å) and 3 Sc at 2.93 Å [icosahedron]"}, "lowest_mixture_of_other_formulas": [{"formula": "Sc2RuAl3", "space_group": "P6_3/mmc", "share_of_atoms": 0.517, "formation_energy_eV_per_atom": -0.698, "structure_is_from": "the Materials Project"}, {"formula": "RuAl2", "space_group": "Fddd", "share_of_atoms": 0.379, "formation_energy_eV_per_atom": -0.769, "structure_is_from": "the Materials Project"}, {"formula": "Sc6Ru5Al7", "space_group": "P6_3/mcm", "share_of_atoms": 0.103, "formation_energy_eV_per_atom": -0.714, "structure_is_by_analogy": true}], "energy_above_that_mixture_meV_per_atom": 11}, "structure": {"cell": {"a": 12.315}, "sites": [["Sc", "24e", 0.289, 0, 0], ["Ru", "4a", 0, 0, 0], ["Ru", "24d", 0, 0.25, 0.25], ["Al", "32f", 0.1205, 0.1205, 0.1205], ["Al", "32f", 0.3351, 0.3351, 0.3351]], "relaxed_in": "r²SCAN", "before_relaxation": {"source": "a calculated one from the Materials Project", "space_group": "Fm-3m", "cell": {"a": 12.374}, "sites": [["Sc", "24e", 0.2899, 0, 0], ["Ru", "4a", 0, 0, 0], ["Ru", "24d", 0, 0.25, 0.25], ["Al", "32f", 0.1205, 0.1205, 0.1205], ["Al", "32f", 0.3363, 0.3363, 0.3363]]}}, "notes_on_the_results": {"notes": ["The relaxed crystal is itself among the listed phases, one from the Materials Project, and the Materials Project or the COD lists a sample in its space group.", "No lower state came from starting with parallel or opposed spins."]}, "run_times": {"relaxation_and_ground_state": ["The learned potential PET-MAD, first guess at the structure, which DFT may not use (29 atoms): 12 s on 4 vCPUs (Intel Xeon).", "r²SCAN single point, 6 runs (29 atoms): from 8 s (4×4×4 k-mesh, light settings) to 21 s (4×4×4 k-mesh, spin-polarised, light settings) on 4 vCPUs (AMD EPYC), summing to 96 s.", "r²SCAN single point, 5 runs: from 8 s (29 atoms, 6×6×6 k-mesh) to 50 s (58 atoms, 32 k-points, spin-polarised, light settings) on 16 vCPUs (AMD EPYC), summing to 92 s.", "r²SCAN relaxation (29 atoms, 5×5×5 k-mesh, 4 steps): 10 s on 16 vCPUs (AMD EPYC).", "r²SCAN single point with band energies (29 atoms, 5×5×5 k-mesh, bands at 29 k-points): 12 s on 16 vCPUs (AMD EPYC).", "Together these used 38 vCPU-minutes."]}}